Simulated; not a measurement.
{"formula": "C6H8BKN4", "space_group": "Cmc2_1", "property": "band gap", "method": {"name": "HSE06, without phonons or spin–orbit coupling, but for the values that name the coupling", "program": "dft"}, "notes": ["Coordinates of k are in the reciprocal axes of the conventional cell."], "structure": {"cell": {"a": 16.844, "b": 5.745, "c": 8.62}, "sites": [["K", "4a", 0, 0.0418, -0.0046], ["B", "4a", 0, 0.4872, 0.2285], ["C", "8b", 0.1271, 0.434, 0.8969], ["C", "8b", 0.161, 0.1023, 0.7881], ["C", "8b", 0.1828, 0.2571, 0.9065], ["N", "8b", 0.0759, 0.3821, 0.7812], ["N", "8b", 0.0966, 0.1778, 0.7126], ["H", "4a", 0, 0.2953, 0.2868], ["H", "4a", 0, 0.4811, 0.0885], ["H", "8b", 0.12, 0.4101, 0.4655], ["H", "8b", 0.189, 0.059, 0.2539], ["H", "8b", 0.2322, 0.2453, 0.9856]], "relaxed_in": "r²SCAN+rVV10", "starting_structure": "a measured one from the Crystallography Open Database"}, "values": {"band_gap_eV": 5.76, "gap_type": "indirect", "valence_top_at": "Γ", "conduction_bottom_at": "zone-boundary point k = (1, 0, 0)", "least_direct_gap_eV": 5.83, "least_direct_gap_at": "zone-boundary point k = (1, 0, 0)", "band_gap_with_spin_orbit_eV": 5.76}, "ground_state": {"method": "r²SCAN+rVV10", "program": "dft", "energy_above_hull_meV_per_atom": 253, "band_gap_eV": 4.9, "magnetic_order": "none"}, "notes_on_the_results": {"notes": ["Spin–orbit coupling doesn't change the gap in r²SCAN on this structure, and so is taken not to change HSE06's.", "The remaining notes are on the crystal's structure and ground state.", "Its volume ends 5% smaller than in the measured structure from which it began. The calculation leaves out thermal and zero-point expansion."], "on_the_method": {"known_error": "In our tests on crystals other than halides to which it gave 4 to 6 eV, HSE06 missed 14 measured band gaps by 0.4 eV on average, nearly always too narrow, and 28 edges of absorption by as much, either way."}}, "run_times": {"this_property": ["HSE06 single point with band energies (40 atoms, 36 k-points, bands at 4 k-points): 53 s on 16 vCPUs (AMD EPYC).", "r²SCAN single point (40 atoms, 24 k-points): 15 s on 4 vCPUs (AMD EPYC).", "r²SCAN single point (40 atoms, 120 k-points): 17 s on 16 vCPUs (AMD EPYC).", "r²SCAN single point with band energies, 2 runs (40 atoms, 24 k-points): 11 s (bands at 15 k-points) and 15 s (bands at 49 k-points) on 16 vCPUs (AMD EPYC).", "r²SCAN+SOC single point with band energies (40 atoms, 24 k-points, with a search for the band edges over many further k-points): 2.0 min on 16 vCPUs (Intel Xeon).", "Together these used 59 vCPU-minutes.", "Of these, the runs added for a study of the band edges with spin–orbit coupling (methods run: r²SCAN, r²SCAN+SOC) used 45 vCPU-minutes.", "A calculation may also rest on runs that weren't added for it."]}}